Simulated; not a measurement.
{"formula": "Pd5Bi4", "space_group": "C2/m", "property": "electric field gradients and quadrupole couplings", "method": {"name": "r²SCAN", "program": "our DFT code", "known_error": "In our tests on 74 crystals, 83 quadrupole couplings of various elements lay typically 10% from the measured ones, and within 25% four times in five, though small ones can be far off."}, "notes": ["The gradients are for atoms at rest. Vzz is the tensor's principal value of largest size. A coupling is the size of eQVzz/h, for the isotope's tabulated quadrupole moment Q (Stone, IAEA, INDC(NDS)-0833, 2021, and for Bi arXiv:2503.19488). A site's number counts its element's sites in the structure's order. The gradients are calculated with harder PAW data than usual, which can change the gradients at elements other than Bi by about a tenth.", "Spin–orbit coupling is left out, which can move the gradients at and beside Bi. In our tests it moved some heavy elements' by next to nothing, and Bi's in Bi₂Se₃ by over half."], "caution": "Some of these results are doubtful; see the notes after them.", "values": {"sites": {"Pd1": {"Vzz_1e21_V_per_m2": 5.73, "asymmetry": 0.51, "isotope": "105Pd", "quadrupole_coupling_size_MHz": 91.4, "highest_NQR_line_MHz": 26.2}, "Pd2": {"Vzz_1e21_V_per_m2": 4.23, "asymmetry": 0.63, "isotope": "105Pd", "quadrupole_coupling_size_MHz": 67.4, "highest_NQR_line_MHz": 19.0}, "Pd3": {"Vzz_1e21_V_per_m2": -4.8, "asymmetry": 0.98, "isotope": "105Pd", "quadrupole_coupling_size_MHz": 76.5, "highest_NQR_line_MHz": 20.3}, "Bi1": {"Vzz_1e21_V_per_m2": -3.43, "asymmetry": 0.69, "Vzz_axis": "at 40° to its shortest bond (to Pd)", "isotope": "209Bi", "quadrupole_coupling_size_MHz": 35.0, "highest_NQR_line_MHz": 5.6}, "Bi2": {"Vzz_1e21_V_per_m2": -19.0, "asymmetry": 0.95, "Vzz_axis": "at 43° to its shortest bond (to Pd)", "isotope": "209Bi", "quadrupole_coupling_size_MHz": 194, "highest_NQR_line_MHz": 29.9}}}, "structure": {"cell": {"a": 10.488, "b": 3.783, "c": 10.492, "beta": 115.8}, "sites": [["Pd", "2a", 0, 0, 0], ["Pd", "4i", 0.3643, 0, 0.3849], ["Pd", "4i", 0.4384, 0, 0.1576], ["Bi", "4i", 0.0919, 0, 0.3856], ["Bi", "4i", 0.2778, 0, 0.8501]], "relaxed_in": "r²SCAN", "starting_structure": "a calculated one from the Open Quantum Materials Database"}, "ground_state": {"method": "r²SCAN", "program": "our DFT code", "energy_above_hull_meV_per_atom": 73, "magnetic_order": "none"}, "notes_on_the_results": {"notes": ["By Löwdin's projections, Bi1's p orbital along the axis of Vzz holds 1.04 electrons, and the two across it 1.02 each on average; Bi2's p orbital along the axis of Vzz holds 1.08 electrons, and the two across it 1.00 each on average. These counts move charge from anions to cations, so they compare only between sites with like neighbours, and to about 0.03 electron. In our tests an imbalance of under 0.2 electron followed the gradient poorly.", "The gradient at Pd1, Pd2 and Pd3 is what is left of large parts that cancel. In our repeats of gradients over 0.3 × 10²¹ V/m² that passed our other checks, our DFT code's and VASP's sizes differed by over a quarter at 3 of 36 sites of Pd and 12 of 55 of Pt.", "At Pd1, Pd2 and Pd3, a coarser mesh of k-points may change the gradient by up to a quarter, or by 0.04 × 10²¹ V/m² where it is small.", "Where the asymmetry is near 1, Vzz's sign and axis say little."]}, "run_times": {"this_property": ["Our DFT code, r²SCAN single point with electric field gradients, 2 runs (9 atoms, 800 eV cutoff): 57 s (1,080 k-points) and 1.9 min (2,304 k-points) on 16 vCPUs (AMD EPYC).", "Our DFT code, r²SCAN single point (9 atoms, 480 k-points): 19 s on 16 vCPUs (Intel Xeon).", "Together these used 50 vCPU-minutes."]}}